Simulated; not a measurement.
{"formula": "RuIn3", "space_group": "P4_2/mnm", "property": "the paramagnet's gap, local moments and mass enhancement, from its d electrons' repulsion", "method": {"name": "DFT+DMFT, starting from the crystal as relaxed in r²SCAN", "program": "w2dynamics 1.1.5; Quantum ESPRESSO 7.5; TRIQS 4.0.2", "settings": {"double_counting": "fixed", "kelvin": 600, "anion_u": true}, "run_in": "r²SCAN+DMFT at 600 K with a fixed double counting", "by_quantity": ["band gap: r²SCAN+DMFT at 600 K with a fixed double counting, paramagnetic"], "in_general": "Dynamical mean-field theory solves open d shells' density–density repulsion by quantum Monte Carlo, without magnetic order, spin–orbit coupling or correlations between atoms. It starts from DFT, with a fixed U lowering anions' p levels. U is from linear response (±0.5 eV), and J 70% of the atom's. Gaps are mostly within 1 eV of measurement (Fe₂O₃'s is nearly doubled), γ within about threefold. Some Mott insulators stay metallic. Its bands are r²SCAN's, or PBEsol's if that loop fails, lets a d count run away or loses a high spin. In our tests its gaps on r²SCAN's and PBEsol's bands differed by up to about 0.8 eV, either way. On r²SCAN's its γ was lower in 9 of 10 metals, typically by 15%, and so further below measurement in 8. On r²SCAN's bands over a third of the high-spin oxides of Mn, Fe and Co didn't settle, and so got no values. On PBEsol's, the fluoride MnF₂'s gap is 2 to 4 eV too narrow. Quantum ESPRESSO gives the bands and U. TRIQS gives the orbitals and lattice sums, and w2dynamics the Monte Carlo, which TRIQS repeats. Our own scripts run the loop, fit the self-energy, and derive gaps, masses and γ.", "caveats": ["A broad band may give none, though it holds many states. The gap is found from a self-energy that is continued from imaginary frequencies, so gaps that differ by under about 0.4 eV may differ only by noise.", "Hund's coupling, the double counting and the use of a U on anions were chosen here to suit measured gaps, masses and heat capacities, perhaps including this crystal's."]}, "structure": {"cell": {"a": 7.023, "c": 7.298}, "sites": [["Ru", "4f", 0.1561, 0.1561, 0], ["In", "4c", 0, 0.5, 0], ["In", "8j", 0.3449, 0.3449, 0.2636]], "relaxed_in": "r²SCAN", "starting_structure": "a calculated one from the Materials Project"}, "values": {"paramagnet's_state_by_DMFT_(insulator_semimetal_bad_metal_damped_metal_or_Fermi_liquid)": "insulator", "paramagnet's_gap_by_DMFT_in_eV": 0.5, "magnetic_ions'_share_of_the_states_at_the_poorer_edge_of_the_gap_by_DMFT_taken_as_0_if_there_is_no_gap_or_a_wide_band_sets_it_in_%": 0, "mass_enhancement_by_DMFT": null, "electronic_heat_capacity_coefficient_γ_by_DMFT_per_formula_unit_in_mJ/(mol_K²)": null, "paramagnet's_largest_lasting_local_moment_along_one_axis_by_DMFT_in_μB": 0, "largest_instantaneous_local_moment_along_one_axis_by_DMFT_in_μB": 1.45}, "notes_on_the_results": {"notes": ["DFT+DMFT of the paramagnet at 600 K, by w2dynamics and TRIQS on Quantum ESPRESSO's r²SCAN bands without spin (with a GGA's pseudopotentials). The d shells have U from linear response in PBEsol and J at 70% of the free atom's: 4.7 and 0.62 eV for Ru. The double counting is fixed at the bands' own d counts, which holds the shells near those, in place of the density's feedback.", "The paramagnet is an insulator, with a gap of 0.5 eV, where the bands have a gap of 0.4 eV. In their nearest 0.5 eV, the main bodies of states are 47% Ru d on the filled side and 45% Ru d on the empty one.", "Ru's d shell holds 7.66 electrons with its share of the bonds (7.62 in the bands), and that number fluctuates by ±0.92. Electrons in each orbital, lowest level first (x lies along a, and z at right angles to a and b): mixed 1.41; mixed 1.51; mixed 1.60; dx²−y² 1.65; mixed 1.50.", "Ru's moment is 1.45 μB at any instant, as a root mean square along one axis, and 0.00 μB of that lasts rather than being screened. Its d states peak at about −1.6 and +0.4 eV from the middle of the gap. Peaks that lie over 1 eV away are rough, and may merge. A broad band may give none, though it holds many states. The gap is found from a self-energy that is continued from imaginary frequencies, so gaps that differ by under about 0.4 eV may differ only by noise."]}, "run_times": {"this_calculation": ["Quantum ESPRESSO, DFPT@PBEsol linear-response Hubbard U with its ground state (16 atoms, 1 perturbed atom, coarse k- and q-meshes): 3.2 min on 16 vCPUs (Intel Xeon)."]}}